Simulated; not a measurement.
{"formula": "VSBr", "space_group": "P2_1/m", "property": "orbital make-up of the electronic states", "method": {"name": "r²SCAN+rVV10, with Löwdin's projections of the states", "program": "our DFT code", "known_error": "In our tests on 61 crystals, our DFT code and VASP agreed within 0.05 eV on a centre and 1 point on a share nine times in ten, but another choice of orbitals often changes a share by 10 to 60% of itself, and typically moves a centre by 0.1 eV, or by 0.3 for an early metal's d and 0.7 for a metal's p."}, "notes": ["Our DFT code projects the states on free atoms' orbitals, made orthogonal by Löwdin's method, and our own script averages over energy, so counts and shares are approximate.", "A shell's centre is the mean energy of the middle 80% of its filled states, over all its element's atoms, and its marks are the means around their 10% and 90% points. Its count includes its share of the bonds, so a formally empty shell has one too.", "Energies are from the valence-band top, and states are counted down to −17 eV. A shell may have gaps between its marks, so its centre is a mean and needn't be a level. Weight in a distant band can pull a mark far out, and the centre too.", "The shares of the highest filled and the lowest empty state are means over any states that are degenerate with them. Those within 0.3 eV can differ, since a flatter band nearby can outweigh that state.", "The rest of the states lies in shells that aren't named, such as most elements' outer s, or in no orbital, as between the atoms. Most metals' empty p shells aren't projected on, so their neighbours' counts and shares take in part of that weight.", "These states are calculated without spin–orbit coupling, which would split Br 4p.", "The remaining notes are on the crystal's structure and ground state.", "Without a U, the gap in r²SCAN+rVV10 of a compound with moments on an open d shell can be several times too narrow.", "r²SCAN+rVV10 can choose the wrong magnetic order, or give one to a crystal that really has none."], "caution": "The crystal's structure or ground state is in some doubt; see the notes after the results.", "structure": {"cell": {"a": 6.06, "b": 3.544, "c": 6.403, "beta": 108.48}, "sites": [["V", "2e", 0.1998, 0.25, 0.4954], ["S", "2e", 0.9943, 0.25, 0.7377], ["Br", "2e", 0.503, 0.25, 0.2661]], "relaxed_in": "r²SCAN+rVV10", "starting_structure": "a calculated one from the Alexandria database"}, "values": {"filled_shells": {"V 3d": {"electrons_per_atom": 3.7, "centre_eV": -2.21, "lower_mark_eV": -5.6, "upper_mark_eV": -0.5}, "S 3p": {"electrons_per_atom": 4.6, "centre_eV": -3.33, "lower_mark_eV": -5.1, "upper_mark_eV": -2.0}, "Br 4p": {"electrons_per_atom": 5.4, "centre_eV": -3.96, "lower_mark_eV": -5.5, "upper_mark_eV": -2.3}}, "shares_within_0.3_eV_of_the_valence_band_top_percent": {"V 3d": 73, "S 3p": 20, "Br 4p": 4, "the rest": 3}, "shares_within_0.3_eV_of_the_conduction_band_bottom_percent": {"V 3d": 78, "S 3p": 15, "Br 4p": 5, "the rest": 2}, "shares_of_the_highest_filled_state_percent": {"V 3d": 64, "S 3p": 30, "Br 4p": 3, "the rest": 3}, "shares_of_the_lowest_empty_state_percent": {"V 3d": 91, "S 3p": 7, "Br 4p": 3}, "other_spins_edge_below_the_valence_band_top_eV": 1.46, "other_spins_edge_above_the_conduction_band_bottom_eV": 0.3, "top_and_bottom_have_opposite_spins": false}, "ground_state": {"method": "r²SCAN+rVV10", "program": "our DFT code", "energy_above_hull_meV_per_atom": 6, "magnetic_order": "ferromagnetic", "kind_of_order_is_decided_in_this_method": false}, "notes_on_the_results": {"notes": ["The remaining notes are on the crystal's structure and ground state.", "The magnetic order is undecided, since the lowest states are too close to rank with confidence.", "The gap depends on the order: in r²SCAN+rVV10 and on the same k-points, another state, with opposed spins and no net moment, has a gap that is 0.16 eV wider."]}, "run_times": {"this_property": ["Our DFT code, r²SCAN+rVV10 single point with density of states (6 atoms, 200 k-points, 1,440-point k-mesh for the density of states, spin-polarised): 52 s on 16 vCPUs (Intel Xeon)."]}}